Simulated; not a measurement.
{"formula": "Na2Po", "space_group": "Fm-3m", "property": "spin–orbit splittings at the band edges", "method": {"name": "r²SCAN with spin–orbit coupling", "program": "dft", "known_error": "In our tests on 11 semiconductors with no atom heavier than tellurium, r²SCAN's split-off energies were typically 5% under the measured ones (in Carrier and Wei, arXiv:cond-mat/0403409), while its gaps are usually too narrow, and its spin splittings have had only one test against measurement (Sakano et al., arXiv:1205.3005)."}, "notes": ["The bands, and so the gap, were made self-consistent with spin–orbit coupling, with no atom moved.", "The crystal has an inversion, which with time reversal keeps every level twofold, so no band's spins are split.", "The remaining notes are on the crystal's structure and ground state.", "Nearly all the compounds of Po from which the hull is built are copies of like elements' compounds, so a missing competing phase is likelier than usual.", "Without spin–orbit coupling, the gap in r²SCAN+rVV10 of a compound of Pb, Bi or Po can be far wider than the real one, as it is in PbTe and Bi₂Te₃.", "With spin–orbit coupling a gap in r²SCAN+rVV10 is usually too narrow, so it needn't be nearer the real one than the gap without."], "structure": {"cell": {"a": 7.416}, "sites": [["Na", "8c", 0.25, 0.25, 0.25], ["Po", "4a", 0, 0, 0]], "relaxed_in": "r²SCAN+rVV10", "starting_structure": "a guess, made by putting other elements into another crystal's structure, with its cell estimated from like compounds, by learned potentials and a fit to DFT's volumes"}, "values": {"r²SCAN_gap_without_the_coupling_eV": 1.86, "r²SCAN_gap_with_the_coupling_eV": 1.2, "valence_top_at": "Γ", "conduction_bottom_at": "Γ", "valence_split_off_energy_eV": 2.34, "valence_spin_splitting_meV": 0, "valence_spin_splitting_coefficient_α_eV_Å": 0, "conduction_spin_splitting_meV": 0, "conduction_spin_splitting_coefficient_α_eV_Å": 0}, "ground_state": {"method": "r²SCAN+rVV10", "program": "dft", "energy_above_hull_meV_per_atom": 0, "magnetic_order": "none"}, "notes_on_the_results": {"notes": ["Without the coupling, the valence edge at Γ is a threefold level. With it, the edge there is fourfold, counting spins, and a twofold level lies 2.34 eV lower, which is the split-off energy.", "Without the coupling, the conduction edge isn't a threefold level that lies clear of the other bands, so it gets no split-off energy."]}, "run_times": {"this_property": ["r²SCAN single point, 2 runs (3 atoms): 2 s (5×5×5 k-mesh) and 2 s (7×7×7 k-mesh) on 4 vCPUs (AMD EPYC).", "r²SCAN single point with band energies, 2 runs (3 atoms, 5×5×5 k-mesh): 2 s (bands at 2 k-points) and 3 s (bands at 29 k-points) on 4 vCPUs (AMD EPYC).", "r²SCAN+SOC single point with band energies (3 atoms, 5×5×5 k-mesh, with a search for the band edges over many further k-points): 17 s on 4 vCPUs (AMD EPYC).", "Together these used 1.7 vCPU-minutes."]}}